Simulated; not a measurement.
{"film": "amorphous In–Ga–Zn oxide (In:Ga:Zn = 1:1:2)", "defect": "one added H", "method": "Plane-wave PAW DFT in VASP 6.6.1, with the potentials In_d, Ga_d_GW, Zn, O and H, at 450 eV, in a periodic amorphous cell of about 72 metal atoms, made self-consistent at the one k-point (¼, ¼, ¼). Each run begins with a rough one in PBEsol, which in a charged cell gives a BRMIX warning, as it starts from neutral atoms. Every run is a single point at a structure that r²SCAN relaxed in our DFT code, in a cell that a learned potential had quenched. A defect's structure is a minimum from a search about one site. It needn't be the lowest there, nor its charge the stable one. The cell has one defect for about 100 O, and a uniform background cancels any charge. Its O are matched to the perfect film's by the least movement, which also names any vacant site, and a distance from the defect is from the nearest of that site and its H. The O K edge is the absorption of X-rays by one O's 1s electron, in the dipole approximation, as the mean of three polarisations. The cell is made self-consistent, without spin, with a whole 1s electron or half of one taken from that O and from the cell, in the meta-GGA r²SCAN or LAK. With that density held, the empty levels are found at four special k-points. A line's energy is its level, plus the cost in total energy of the whole hole in the same functional, plus one constant for each method, which puts crystalline ZnO's highest peak at 537.6 eV, the median of seven published spectra, which span 1.1 eV. Lines are Gaussians, 1 eV wide at half height, and there are no vibrations or excitations of a second electron. Everything is for 528 to 548 eV. The edge is where the cross-section first reaches 0.25 Mb, the mean energy is weighted by it, and a peak is a maximum that stands out by 3% of the highest. An initial-state shift is the depth of r²SCAN's 1s level with no hole, less the mean in the perfect cell. For that, the levels of the half of the atoms that lie furthest from the defect are aligned with the perfect cell's. The O is the hydroxyl's, or at a vacancy the one within 4 Å whose level the vacancy changes most, up or down. It's compared with the O at the same site of the perfect film. A film's spectrum would be the mean over all its O. The initial-state shifts aren't corrected for the charged defect's periodic images or background. In, Ga and Zn count as bonded to O within 2.65, 2.35 and 2.5 Å, and to H within 2.45, 2.2 and 2.25, and H to O within 1.3.", "film's_making": "The film is modelled by 8 cubic, periodic and stoichiometric cells of 162 atoms, with no surface and no hydrogen of their own. A learned potential cooled each from a melt, at 30 K/ps from 1,900 to 700 K, at no pressure. Most compositions were cooled more slowly, but those like this one then tend to crystallise. r²SCAN relaxed the cells to zero pressure, though a cube keeps a shear stress of about 1 GPa, and aged them: it put a vacancy (neutral, and +2) or a proton at each O, or a hydride beside each metal atom, relaxed, undid that and relaxed again, and kept any form that was over 0.04 eV lower with no O–O or metal–metal bond. A wider search can still find lower ones. A sputtered or ALD film isn't made so, and its structure may differ.", "known_errors": "At three sites in r²SCAN with a whole hole, a 3×3×3 mesh in place of the four k-points changed the cross-section by 1% on average, and moved the edge and peaks by at most 0.1 eV, though a faint peak can come or go. No larger cell was tried, and no second code has repeated a spectrum.", "lab_check": "Six measured peaks of crystalline β-Ga₂O₃, In₂O₃ and Mg(OH)₂ were compared with our nearest ones. On the scale that we had fixed beforehand, from the highest peaks of ZnO and MgO, r²SCAN's with a whole hole were 1.0 eV off on average, or 30% of the peaks' spacing, which misses our bar of 15%. That matched different peaks of MgO, so after seeing the spectra we set the scale here on ZnO alone. On it the miss is 0.5 eV (15%) with a whole hole in either functional, which is no fresh test. Half a hole does as well on the oxides, but gives no separate first peak in the hydroxide. The heights weren't checked, and we found no measured spectrum of a film like these or of a defect.", "series": "O K edges: added H atoms in amorphous In–Ga–Zn oxide (In:Ga:Zn = 1:1:2)", "cell": {"name": "cell 3, site 120", "atoms_with_no_defect": "In18 Ga18 Zn36 O90", "side_Å": 12.61, "film's_density_g/cm³": 5.67}, "charge": "+1", "hydrogen_is": "a hydroxyl", "atoms_within_4_Å_of_the_defect_or_described_below,_by_their_numbers_in_this_cell,_xyz_in_Å": "H 162: 0.00 0.00 0.00; O 76: -0.55 0.55 -0.60; O 82: 0.77 -1.04 1.26; Zn 38: 0.73 1.91 -1.10; O 83: 2.26 0.63 -1.03; Zn 53: -2.19 1.28 0.40; Zn 44: -0.50 -0.12 -2.55; In 10: 0.93 -2.51 -0.29; O 120: 0.35 -1.73 -2.13; In 12: -1.00 -0.85 2.51; O 138: -1.38 1.18 2.24; O 121: -2.52 -1.23 1.05; Ga 34: 2.20 -0.75 2.45; O 160: -1.62 3.13 -0.25; O 92: 0.76 1.36 -3.21; Ga 22: -2.57 -2.64 -0.13; O 125: -1.00 -3.58 -0.08; O 147: -3.60 0.73 -0.98; Ga 28: 3.73 0.78 0.05; O 108: 2.95 -2.28 -0.84; Ga 19: 2.48 0.72 -2.84", "O": "atom 76", "is": "a hydroxyl's O", "neighbours_(and_how_many_O_each_metal_has)": "Zn at 1.93 Å (4 O), Zn at 2.05 Å (5 O), Zn at 2.06 Å (4 O); H at 0.984 Å", "from_the_defect_Å": 0.98, "in_the_perfect_film": "Zn at 1.92 Å (5 O), Zn at 1.98 Å (5 O), Zn at 2.01 Å (4 O), In at 2.19 Å (5 O)", "moved_from_there_Å": 0.39, "initial-state_shift_in_r²SCAN_eV": 0.54, "of_which_the_change_from_the_perfect_film_eV": 0.98, "absorption_in_the_perfect_film": {"cross-section_in_Mb_at_every_0.5_eV_from_528_eV": {"r²SCAN, whole hole": "0.00 0.00 0.00 0.00 0.00 0.01 0.03 0.09 0.25 0.51 0.72 0.77 0.76 0.81 0.87 0.83 0.67 0.59 0.74 0.87 0.81 0.74 0.76 0.81 0.83 0.73 0.63 0.64 0.62 0.49 0.39 0.36 0.34 0.31 0.31 0.33 0.32 0.32 0.33 0.32 0.32", "r²SCAN, half a hole": "0.00 0.00 0.00 0.00 0.01 0.03 0.07 0.15 0.31 0.51 0.65 0.71 0.75 0.83 0.91 0.84 0.68 0.72 0.86 0.86 0.80 0.80 0.89 1.09 1.10 0.92 0.88 0.91 0.78 0.58 0.50 0.49 0.44 0.43 0.43 0.39 0.39 0.39 0.39 0.40 0.36", "LAK, whole hole": "0.00 0.00 0.00 0.00 0.00 0.01 0.04 0.12 0.30 0.55 0.71 0.74 0.74 0.79 0.81 0.76 0.61 0.58 0.76 0.85 0.76 0.70 0.72 0.79 0.81 0.71 0.61 0.61 0.58 0.46 0.37 0.35 0.34 0.31 0.31 0.33 0.33 0.33 0.33 0.32 0.31"}, "peaks_in_eV_(and_Mb)": {"r²SCAN, whole hole": "535.1 (0.87), 537.5 (0.87), 539.8 (0.83), 541.7 (0.65)", "r²SCAN, half a hole": "535.1 (0.91), 537.2 (0.88), 539.7 (1.14), 541.4 (0.91)", "LAK, whole hole": "534.9 (0.81), 537.4 (0.85), 539.8 (0.82)"}, "edge_eV": {"r²SCAN, whole hole": 532.0, "r²SCAN, half a hole": 531.83, "LAK, whole hole": 531.9}, "mean_energy_eV": {"r²SCAN, whole hole": 538.74, "r²SCAN, half a hole": 539.08, "LAK, whole hole": 538.72}}, "absorption_with_the_defect": {"cross-section_in_Mb_at_every_0.5_eV_from_528_eV": {"r²SCAN, whole hole": "0.00 0.00 0.00 0.00 0.00 0.00 0.00 0.00 0.01 0.02 0.06 0.14 0.30 0.51 0.67 0.72 0.85 1.00 1.10 1.12 1.13 1.31 1.27 1.01 0.90 0.84 0.78 0.77 0.72 0.64 0.62 0.61 0.60 0.54 0.44 0.35 0.28 0.24 0.22 0.22 0.23", "r²SCAN, half a hole": "0.00 0.00 0.00 0.00 0.00 0.00 0.00 0.00 0.02 0.03 0.07 0.15 0.27 0.41 0.49 0.56 0.69 0.83 0.89 0.74 0.68 0.88 1.07 1.17 1.25 1.33 1.30 1.15 1.05 1.02 0.98 0.92 0.84 0.72 0.61 0.50 0.39 0.31 0.28 0.29 0.30", "LAK, whole hole": "0.00 0.00 0.00 0.00 0.00 0.00 0.00 0.00 0.01 0.02 0.06 0.15 0.30 0.51 0.67 0.73 0.86 0.98 1.05 1.12 1.15 1.29 1.23 0.95 0.85 0.82 0.76 0.75 0.72 0.63 0.60 0.60 0.59 0.54 0.44 0.35 0.29 0.24 0.21 0.21 0.23"}, "peaks_in_eV_(and_Mb)": {"r²SCAN, whole hole": "538.7 (1.34)", "r²SCAN, half a hole": "536.9 (0.89), 540.6 (1.34)", "LAK, whole hole": "538.7 (1.31)"}, "edge_eV": {"r²SCAN, whole hole": 533.87, "r²SCAN, half a hole": 533.91, "LAK, whole hole": 533.86}, "mean_energy_eV": {"r²SCAN, whole hole": 539.7, "r²SCAN, half a hole": 540.52, "LAK, whole hole": 539.69}}, "change_from_the_perfect_film_eV": {"edge": {"r²SCAN, whole hole": 1.86, "r²SCAN, half a hole": 2.08, "LAK, whole hole": 1.96}, "mean energy": {"r²SCAN, whole hole": 0.96, "r²SCAN, half a hole": 1.44, "LAK, whole hole": 0.97}}, "run_times": ["r²SCAN ground state, with core levels and field gradients, in VASP, 2 runs (162 to 163 atoms): 491 to 562 s each on 16 vCPUs (AMD EPYC, Intel Xeon).", "r²SCAN single point with a core hole, and its absorption at that density, in VASP, 2 runs (162 to 163 atoms): 1,449 to 1,854 s each on 16 vCPUs (AMD EPYC).", "r²SCAN single point with half a core hole, and its absorption at that density, in VASP, 2 runs (162 to 163 atoms): 1,909 to 2,551 s each on 16 vCPUs (AMD EPYC).", "LAK single point with a core hole, and its absorption at that density, in VASP, 2 runs (162 to 163 atoms): 1,225 to 2,084 s each on 16 vCPUs (AMD EPYC, Intel Xeon).", "LAK ground state, with core levels and field gradients, in VASP, 2 runs (162 to 163 atoms): 971 to 1,077 s each on 16 vCPUs (AMD EPYC)."]}